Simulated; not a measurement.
{"conductor": "Rh (fcc)", "space_group": "Fm-3m (225)", "shape": "a free-standing (111) film", "atoms_in_the_bare_cut's_repeat": "Rh2", "nominal_thickness_nm_at_r²SCAN's_lattice": 0.44, "series": ["The (111) films of Rh (fcc)"], "about": "The ballistic conductance counts the channels that are open along the current, with the atoms at rest. It's the most that this perfect periodic structure could pass, with ideal contacts, and isn't a resistivity: a real line conducts far less once it's longer than a mean free path, and roughness can scatter its surface's states most.", "method": "Plane-wave PAW DFT in VASP, in r²SCAN, PBEsol, RPBE and PBEsol+SOC, at 450 eV, with the datasets Rh_pv, about 15 Å of vacuum and no dipole correction. The structure is r²SCAN's, and in PBEsol and RPBE it's scaled evenly to that method's own bulk volume, without being relaxed again. PBEsol+SOC adds spin–orbit coupling to PBEsol's converged potential, without further self-consistency. The self-consistent run, which gives the work function, has a Gaussian smearing of 0.06 eV, and k-points that span 60 Å or more. In its fixed potential we took the bands and their slopes at 1182 k-points in r²SCAN, on a mesh that is 3 times as fine near the Fermi level. Our own script then continued each level linearly across its cell of that mesh, found the chemical potential at 300 K, and averaged the number of open channels over the electrons' energies. The bulk's values are calculated likewise, along the same direction. The nominal thickness is that of a layer that holds the conductor's atoms at the bulk's mean volume for an atom. The excess energy is at 0 K, over as much of the bulk crystal as its atoms make. 1 fΩ m² is 10⁻¹⁵ Ω m², and one quantum is 77.5 µS.", "structure_found_by": "It's a flat cut through the crystal. It keeps r²SCAN's bulk lattice along its plane, in the shortest repeat. PBEsol relaxed all its atoms, both as cut and from a shaken start with no symmetry. The shaken one ended no lower, to within 3 meV, so r²SCAN then relaxed the other. Longer repeats and other packings weren't searched, so it needn't be the lowest form, and a real film might reconstruct or break up. r²SCAN's relaxation has 0.1 eV of smearing, and k-points that span 40 Å or more. With those it also tried a start with parallel moments and one with mixed signs. The cell is 0.006 eV lower with moments, so it was relaxed again with them, and the other methods start from those. Each method's final run also started from larger moments, whose state is taken, with no further relaxation, if it's over 3 meV lower. Another magnetic order may be lower still.", "tests": "Our sums gave free electrons' exact conductance within 1% in one, two and three dimensions, but they can miscount at a node or a small gap, usually upwards, unless the mesh there is very fine. Several metals' bulk conductances are within about 1% of those that a second code, our DFT code, gave by another method, and CoSi's and CuAl2's within 3%. A finer mesh moved most tested bulks' by at most about 1%. In seven films, of Cu, Ru, Mo, NiAl, MoP, CoSi and NbAs, a cutoff of 600 eV, 5 Å more vacuum, denser k-points or a finer mesh for the bands moved r²SCAN's conductance by at most 1.1%, its excess energy by 0.4% and its work function by 0.03 eV (0.7%). ", "lab_check": "The conductance hasn't been checked against measurements. The work functions missed our check, on 24 clean faces of ten elements, in films of 1.5 nm or more, against Derry, Kern and Worth's recommended values (as arXiv:1902.07811 quotes them). On average r²SCAN's were 0.28 eV (5.9%) off, PBEsol's 0.20 eV (4.2%) and RPBE's 0.41 eV (8.7%), mostly too low, where our mark was 5%. Their changes between faces were 38 to 43% off, against a mark of 35%, though about 89% had the right sign.", "doubts": ["Some of these results are doubtful; see the notes after them."], "results": {"r²SCAN": {"ballistic_conductance_along": {"[10-1]": {"in_quanta_of_2e2_over_h_per_nm_of_width": 11.5, "per_area_of_the_cross_section_per_fOhm_m2": 2.03, "the_bulk's_per_fOhm_m2": 2.31, "over_the_bulk's": 0.878, "quanta_with_the_chemical_potential_shifted_by_eV": {"-0.2": 11.7, "-0.1": 12.0, "+0.1": 10.7, "+0.2": 11.5}, "percent_in_the_up_spin": 48, "conductivity_over_the_bulk's_if_all_states_had_one_lifetime": 0.673}, "[1-21]": {"in_quanta_of_2e2_over_h_per_nm_of_width": 11.1, "per_area_of_the_cross_section_per_fOhm_m2": 1.96, "the_bulk's_per_fOhm_m2": 2.31, "over_the_bulk's": 0.848, "quanta_with_the_chemical_potential_shifted_by_eV": {"-0.2": 11.2, "-0.1": 11.6, "+0.1": 10.3, "+0.2": 11.0}, "percent_in_the_up_spin": 48, "conductivity_over_the_bulk's_if_all_states_had_one_lifetime": 0.673}}, "density_of_states_at_the_chemical_potential_per_eV_and_atom_of_the_conductor": 1.66, "the_bulk's_density_of_states": 1.23, "work_function_eV": 5.19, "excess_energy_eV_per_atom": 0.868, "excess_energy_per_nominal_surface_J_m2": 2.22, "moments_in_the_atoms'_spheres_muB": {"least": 0.06, "most": 0.06, "sum": 0.12}, "another_state_of_the_spins": {"from": "larger starting moments", "the_cell's_energy_over_the_state_above_eV": 0.008, "moments_muB": {"least": 1.24, "most": 1.24, "sum": 2.48}}}, "PBEsol": {"lengths_scaled_by": 0.9935, "ballistic_conductance_along": {"[10-1]": {"in_quanta_of_2e2_over_h_per_nm_of_width": 12.0, "per_area_of_the_cross_section_per_fOhm_m2": 2.13, "the_bulk's_per_fOhm_m2": 2.33, "over_the_bulk's": 0.914, "quanta_with_the_chemical_potential_shifted_by_eV": {"-0.2": 12.5, "-0.1": 12.6, "+0.1": 11.5, "+0.2": 11.7}, "conductivity_over_the_bulk's_if_all_states_had_one_lifetime": 0.664}, "[1-21]": {"in_quanta_of_2e2_over_h_per_nm_of_width": 11.6, "per_area_of_the_cross_section_per_fOhm_m2": 2.06, "the_bulk's_per_fOhm_m2": 2.32, "over_the_bulk's": 0.888, "quanta_with_the_chemical_potential_shifted_by_eV": {"-0.2": 11.9, "-0.1": 12.3, "+0.1": 11.1, "+0.2": 11.2}, "conductivity_over_the_bulk's_if_all_states_had_one_lifetime": 0.664}}, "density_of_states_at_the_chemical_potential_per_eV_and_atom_of_the_conductor": 1.71, "the_bulk's_density_of_states": 1.24, "work_function_eV": 5.3, "excess_energy_eV_per_atom": 0.927, "excess_energy_per_nominal_surface_J_m2": 2.4, "moments_in_the_atoms'_spheres_muB": "none"}, "RPBE": {"lengths_scaled_by": 1.0128, "ballistic_conductance_along": {"[10-1]": {"in_quanta_of_2e2_over_h_per_nm_of_width": 11.5, "per_area_of_the_cross_section_per_fOhm_m2": 2.01, "the_bulk's_per_fOhm_m2": 2.26, "over_the_bulk's": 0.887, "quanta_with_the_chemical_potential_shifted_by_eV": {"-0.2": 11.8, "-0.1": 12.0, "+0.1": 11.0, "+0.2": 11.8}, "conductivity_over_the_bulk's_if_all_states_had_one_lifetime": 0.656}, "[1-21]": {"in_quanta_of_2e2_over_h_per_nm_of_width": 11.1, "per_area_of_the_cross_section_per_fOhm_m2": 1.94, "the_bulk's_per_fOhm_m2": 2.26, "over_the_bulk's": 0.858, "quanta_with_the_chemical_potential_shifted_by_eV": {"-0.2": 11.3, "-0.1": 11.6, "+0.1": 10.5, "+0.2": 11.3}, "conductivity_over_the_bulk's_if_all_states_had_one_lifetime": 0.656}}, "density_of_states_at_the_chemical_potential_per_eV_and_atom_of_the_conductor": 1.88, "the_bulk's_density_of_states": 1.38, "work_function_eV": 4.99, "excess_energy_eV_per_atom": 0.715, "excess_energy_per_nominal_surface_J_m2": 1.78, "moments_in_the_atoms'_spheres_muB": "none"}, "PBEsol+SOC": {"lengths_scaled_by": 0.9935, "ballistic_conductance_along": {"[10-1]": {"in_quanta_of_2e2_over_h_per_nm_of_width": 11.8, "per_area_of_the_cross_section_per_fOhm_m2": 2.09, "the_bulk's_per_fOhm_m2": 2.28, "over_the_bulk's": 0.916, "quanta_with_the_chemical_potential_shifted_by_eV": {"-0.2": 11.8, "-0.1": 12.3, "+0.1": 11.4, "+0.2": 11.4}, "conductivity_over_the_bulk's_if_all_states_had_one_lifetime": 0.668}, "[1-21]": {"in_quanta_of_2e2_over_h_per_nm_of_width": 11.5, "per_area_of_the_cross_section_per_fOhm_m2": 2.04, "the_bulk's_per_fOhm_m2": 2.28, "over_the_bulk's": 0.895, "quanta_with_the_chemical_potential_shifted_by_eV": {"-0.2": 11.4, "-0.1": 12.0, "+0.1": 10.9, "+0.2": 11.0}, "conductivity_over_the_bulk's_if_all_states_had_one_lifetime": 0.668}}, "density_of_states_at_the_chemical_potential_per_eV_and_atom_of_the_conductor": 1.71, "the_bulk's_density_of_states": 1.24}}, "agreement_on_the_conductance_per_area": {"[10-1]": {"range_across_methods_as_percent_of_their_mean": 6, "it_is": "below the bulk's in every method"}, "[1-21]": {"range_across_methods_as_percent_of_their_mean": 6, "it_is": "below the bulk's in every method"}}, "inside_the_film": {"about": "In r²SCAN. The shares of the conductance along [10-1] weigh each state by its projections on the atoms' spheres, which favour d orbitals.", "layers": 2, "spacings_of_the_top_layers_in_the_bulk_and_here_A": [[2.197, 2.13]], "percent_of_the_conductance_by_layer_from_the_top": [["Rh", 50.0], ["Rh", 50.0]]}, "structure_in_r²SCAN": {"repeat_A": [[2.6902, 0.0, 0.0], [1.3451, 2.3298, 0.0]], "currents'_directions": {"[10-1]": [1.0, 0.0, 0.0], "[1-21]": [0.0, -1.0, 0.0]}, "atoms_A": [["Rh", 1.345, 0.777, 7.535], ["Rh", 0.0, 0.0, 9.665]], "their_moments_muB": [0.48, 0.48]}, "notes_on_the_results": {"doubts": ["The density hadn't fully settled in the relaxation's last step, so the structure and the moments that are listed with it are less sure.", "It has moments in r²SCAN, unlike the bulk in these runs. r²SCAN tends to overestimate a metal's moments, so they may be too large or spurious.", "The largest moment in r²SCAN was 0.48 μB in the relaxation, and 0.06 μB in a final run from those moments, with a narrower smearing and denser k-points, so the moments are unsure.", "In r²SCAN two starts ended in different states of the spins. "]}, "run_times": ["r²SCAN relaxation of a bulk crystal, in VASP, 2 runs (1 atoms): 15 to 30 s each on 16 vCPUs (AMD EPYC).", "r²SCAN bands of a bulk crystal, in VASP (1 atoms): 231 s on 16 vCPUs (Intel Xeon).", "PBEsol relaxation of a bulk crystal, in VASP, 2 runs (1 atoms): 5 to 12 s each on 16 vCPUs (AMD EPYC).", "PBEsol bands of a bulk crystal, in VASP (1 atoms): 99 s on 16 vCPUs (AMD EPYC).", "RPBE relaxation of a bulk crystal, in VASP, 2 runs (1 atoms): 14 to 16 s each on 16 vCPUs (AMD EPYC).", "RPBE bands of a bulk crystal, in VASP (1 atoms): 103 s on 16 vCPUs (AMD EPYC).", "PBEsol bands with spin–orbit coupling of a bulk crystal, in VASP (1 atoms): 323 s on 16 vCPUs (AMD EPYC).", "PBEsol relaxation of a film, in VASP, 2 runs (2 atoms): 21 to 35 s each on 16 vCPUs (AMD EPYC).", "r²SCAN relaxation of a film, in VASP, 2 runs (2 atoms): 53 to 94 s each on 16 vCPUs (AMD EPYC, Intel Xeon).", "r²SCAN single point of a film, in VASP, 3 runs (2 atoms): 43 to 132 s each on 16 vCPUs (AMD EPYC).", "r²SCAN bands of a film, in VASP (2 atoms): 1,524 s on 16 vCPUs (AMD EPYC).", "r²SCAN single point of a bulk crystal, in VASP (1 atoms): 71 s on 16 vCPUs (Intel Xeon).", "PBEsol bands of a film, in VASP (2 atoms): 318 s on 16 vCPUs (AMD EPYC).", "PBEsol single point of a film, in VASP (2 atoms): 48 s on 16 vCPUs (AMD EPYC).", "PBEsol single point of a bulk crystal, in VASP (1 atoms): 22 s on 16 vCPUs (AMD EPYC).", "RPBE bands of a film, in VASP (2 atoms): 488 s on 16 vCPUs (AMD EPYC).", "RPBE single point of a film, in VASP (2 atoms): 61 s on 16 vCPUs (AMD EPYC).", "RPBE single point of a bulk crystal, in VASP (1 atoms): 17 s on 16 vCPUs (AMD EPYC).", "PBEsol bands with spin–orbit coupling of a film, in VASP (2 atoms): 728 s on 16 vCPUs (AMD EPYC)."]}